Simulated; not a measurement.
{"formula": "La6Ge2Te3S", "space_group": "C2/m", "property": "orbital make-up of the electronic states", "method": {"name": "r²SCAN+rVV10, with Löwdin's projections of the states", "program": "our DFT code", "known_error": "In our tests on 61 crystals, our DFT code and VASP agreed within 0.05 eV on a centre and 1 point on a share nine times in ten, but another choice of orbitals often changes a share by 10 to 60% of itself, and typically moves a centre by 0.1 eV, or by 0.3 for an early metal's d and 0.7 for a metal's p."}, "notes": ["Our DFT code projects the states on free atoms' orbitals, made orthogonal by Löwdin's method, and our own script averages over energy, so counts and shares are approximate.", "A shell's centre is the mean energy of the middle 80% of its filled states, over all its element's atoms, and its marks are the means around their 10% and 90% points. Its count includes its share of the bonds, so a formally empty shell has one too.", "Energies are from the Fermi level, and states are counted down to −12 eV, or −17 for La 5d, Ge 4s, Ge 4p, Te 5s, Te 5p and S 3p. A shell may have gaps between its marks, so its centre is a mean and needn't be a level. Weight in a distant band can pull a mark far out, and the centre too.", "Densities of states are of both spins, and are converged to about 5%, except beside narrow peaks and in dips. Those at the Fermi level are averaged over about 0.1 eV, so beside a steep edge they take in its tail.", "The rest of the states lies in shells that aren't named, such as most elements' outer s, or in no orbital, as between the atoms. Most metals' empty p shells aren't projected on, so their neighbours' counts and shares take in part of that weight.", "The d shell of La is wide enough to take in part of the neighbours' states, so its weight in the filled states and at the Fermi level can be too high.", "The f shell of La is empty in the free atom, so its count is mixed in from other states, and its weight in the filled states and at the Fermi level depends much on the projection.", "These states are calculated without spin–orbit coupling, which would split Te 5p."], "structure": {"cell": {"a": 19.582, "b": 4.431, "c": 8.992, "beta": 104.97}, "sites": [["La", "4i", 0.1609, 0, 0.5973], ["La", "4i", 0.1723, 0, 0.0686], ["La", "4i", 0.4936, 0, 0.2651], ["Ge", "4i", 0.3357, 0, 0.1716], ["Te", "2a", 0, 0, 0], ["Te", "4i", 0.3338, 0, 0.6665], ["S", "2c", 0, 0, 0.5]], "relaxed_in": "r²SCAN+rVV10", "starting_structure": "a calculated one from the Alexandria database"}, "values": {"filled_shells": {"La 5d": {"electrons_per_atom": 2.0, "centre_eV": -2.67, "lower_mark_eV": null, "upper_mark_eV": -0.6}, "La 4f": {"electrons_per_atom": 0.2, "centre_eV": -1.99, "lower_mark_eV": -4.8, "upper_mark_eV": -0.3}, "Ge 4s": {"electrons_per_atom": 1.3, "centre_eV": -7.64, "lower_mark_eV": -7.8, "upper_mark_eV": -7.1}, "Ge 4p": {"electrons_per_atom": 3.0, "centre_eV": -1.37, "lower_mark_eV": -2.1, "upper_mark_eV": -1.0}, "Te 5s": {"electrons_per_atom": 1.6, "centre_eV": -11.81, "lower_mark_eV": -11.9, "upper_mark_eV": -11.7}, "Te 5p": {"electrons_per_atom": 4.4, "centre_eV": -3.53, "lower_mark_eV": -4.3, "upper_mark_eV": -2.6}, "S 3p": {"electrons_per_atom": 4.6, "centre_eV": -4.44, "lower_mark_eV": -4.9, "upper_mark_eV": -3.6}}, "states_at_the_fermi_level_per_eV_per_atom": 0.37, "mean_states_per_eV_per_atom_in_ranges_from_the_fermi_level": {"−1.5 to 0 eV": 0.59, "−0.3 to 0 eV": 0.32, "0 to 0.3 eV": 0.41, "0 to 1.5 eV": 0.83}, "shares_at_the_fermi_level_percent": {"La 5d": 75, "La 4f": 10, "Ge 4p": 6, "Te 5p": 4, "S 3p": 1, "the rest": 4}, "states_at_the_fermi_level_per_eV_per_atom_of_its_element": {"La 5d": 0.56, "La 4f": 0.078, "Ge 4s": 0.002, "Ge 4p": 0.13, "Te 5s": 0.002, "Te 5p": 0.066, "S 3p": 0.032}}, "ground_state": {"method": "r²SCAN+rVV10", "program": "our DFT code", "energy_above_hull_meV_per_atom": 17, "magnetic_order": "none"}, "notes_on_the_results": {"notes": ["Part of La 5d lies far down, among the s bands, which pull its lower mark down to −7.7 eV, so that isn't given as a value.", "Within 1.5 eV of the Fermi level the density of states, per eV and atom and averaged over about 0.1 eV, is highest (2.71) at the upper end of that range. Within 1.5 eV of the Fermi level it is lowest (0.087) at −0.75 eV."]}, "run_times": {"this_property": ["Our DFT code, r²SCAN+rVV10 single point with density of states (12 atoms, 256 k-points, 1,800-point k-mesh for the density of states): 1.8 min on 16 vCPUs (AMD EPYC)."]}}